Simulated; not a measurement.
{"step": "SiClI* → SiCl* + I*", "face": "Mo₅Si₃(110)", "about": "Part of a network of reactions for the thermal atomic layer deposition of Mo5Si3 on itself. The slab was cut from the crystal at rev-vdW-DF2's lattice (a = 9.661, c = 4.905 Å), and is 6.8 Å thick, with its lowest 39% of atoms held and Si outermost. In rev-vdW-DF2 it had the lowest surface energy of 18 endings of 3 low-index faces that aren't polar, each in its smallest cell, at chemical potentials midway between those of the film's equilibria with its two neighbouring solids. In rev-vdW-DF2's tests of this slab with Cl, CO and an adatom, a finer k-mesh than the energies' moved an energy of adsorption by up to 0.01 eV (0.7%), a wider cell (where the site was the same) by 0.010 eV (0.5%), and more held layers by 0.11 eV (5.8%), where the percentages are of those energies' mean size.", "method": "Plane-wave PAW DFT in our DFT code. rev-vdW-DF2 made the structures and vibrations, from starts that learned potentials proposed, and r²SCAN+rVV10, optB88-vdW and RPBE are single points on those structures. optB88-vdW is close kin to rev-vdW-DF2, so their agreement shows little, and RPBE has no dispersion, so it binds large fragments too weakly. A star marks what is adsorbed. Each fragment is alone in its cell on a clean face, where a film that grows is crowded and rough. Energies are electronic, with no zero-point energy unless they say so. The slab is Mo30Si24, with its lowest 21 atoms held, in a cell of 1.01 nm² by 22.5 Å, with a dipole correction. Its k-mesh is 2×2 shifted for structures and 3×3 for energies, which are extrapolated from a Gaussian smearing of 0.2 eV. Each energy had a search for lower electronic states. rev-vdW-DF2's also tested for a magnet, and the other methods have spin only where it found one. Wavenumbers are with the slab held still, so by the reduced mass the stretch of a bond to one of its atoms is too low, by up to about half where that atom is much the lighter. Reactants and products are each at their lowest found, and apart, from runs that aren't among those timed here. Atoms count as bonded within 1.22 times the sum of their covalent radii plus 0.1 Å, and hollows of different stacking aren't told apart.", "search": "The learned potential PET-MAD began 18 scans and 40 guesses with the bonds half made, and refined the lowest, which it also tried at 24 other places. Another learned potential climbed from 32 copies of the lowest tops. DFT tried 1 of the lowest paths, and a lower one may exist. Moves between sites and conformers are taken to be faster than the step. One calculator jumped between all these structures, which is the likely cause of any warning on its trajectory's energy.", "known_errors": ["Against 15 barriers of small molecules on Ru, Rh, Ir and NiAl, derived from measurements (three are those of functionals that match molecular beams, one of them RPBE), the mean absolute error was 0.41 eV (46% of the mean size) in rev-vdW-DF2, 0.50 (55%) in r²SCAN+rVV10, 0.35 (39%) in optB88-vdW and 0.16 (18%) in RPBE. On average rev-vdW-DF2 put the 7 from the gas 0.56 eV (77%) too low, the 5 splittings on the surface 0.29 eV (31%) too low and the 3 recombinations 0.28 eV (22%) too high. In rev-vdW-DF2, 29 differences between them of over 0.2 eV (0.87 on average) were 58% off, and 86% had the right sign. So rev-vdW-DF2 missed our pass mark (0.2 eV and 25%, with differences under 50% off and 85% right in sign). RPBE met it. Trends between faces are barely tested. No measured case had a halogen, a precursor or a large ligand, or was on Mo or a silicide.", "A random 162 steps were searched again on PET-MAD alone, about three times as hard and from another seed. In rev-vdW-DF2 its top was over 0.1 eV lower (about 14% of a typical barrier) in 24, and that much higher in 11. Only 10 of the lower ones were converged saddles that lead to the products, and those were at most 0.5 eV lower.", "As a test of the program alone, VASP made r²SCAN+rVV10 single points on the same structures for 1099 steps of smaller fragments without spin. Its barriers differed from our DFT code's by a mean 0.004 eV (0.6% of their mean size), and by at most 0.03."], "outcome": "The top is a saddle that was converged on DFT's forces, with a negative curvature along its mode. DFT relaxations from its two sides gave the structures before and after it. Those could stop at 0.05 eV/Å, so either may be a shelf and no true minimum.", "top_above_the_reactants_eV": {"rev-vdW-DF2": 0.28, "r²SCAN+rVV10": 0.32, "optB88-vdW": 0.31, "RPBE": 0.34, "range": "0.06 eV, 19% of their mean size (0.04 eV without RPBE)"}, "reaction_energy_eV": {"rev-vdW-DF2": -0.63, "r²SCAN+rVV10": -0.68, "optB88-vdW": -0.58, "RPBE": -0.53, "range": "0.15 eV, 25% of their mean size (0.10 eV without RPBE)", "signs": "agree"}, "rates": {"about": "By transition-state theory, at kT/h over the highest in free energy of the top and the two sides, with no tunnelling, diffusion or count of equivalent paths. Where two fragments meet, a constant is per site, and is to be multiplied by both coverages. The adsorbate's atoms vibrate harmonically on a rigid slab, with imaginary modes and those under 50 cm⁻¹ raised to that, which understates the entropy of what is loosely bound.", "°C": [200, 300, 400], "forward": {"rev-vdW-DF2_zero_point_change_to_the_top_eV": -0.01, "rev-vdW-DF2_prefactor_over_the_top_at_300_°C_per_s": "2.2e+12", "log10_rate_constant_per_s": {"rev-vdW-DF2": [9.4, 9.9, 10.3], "r²SCAN+rVV10": [9.0, 9.6, 10.0], "optB88-vdW": [9.1, 9.7, 10.1], "RPBE": [8.8, 9.5, 9.9], "range": [0.6, 0.4, 0.4], "range_without_RPBE": [0.4, 0.3, 0.3]}}, "backward": {"rev-vdW-DF2_zero_point_change_to_the_top_eV": -0.01, "rev-vdW-DF2_prefactor_over_the_top_at_300_°C_per_s": "2.1e+12", "log10_rate_constant_per_s": {"rev-vdW-DF2": [2.7, 4.4, 5.6], "r²SCAN+rVV10": [1.8, 3.7, 5.0], "optB88-vdW": [2.9, 4.6, 5.7], "RPBE": [3.1, 4.7, 5.9], "range": [1.3, 1.0, 0.9], "range_without_RPBE": [1.1, 0.9, 0.7]}}}, "in_rev-vdW-DF2": {"apart": {"SiClI*": "Si to 2 Mo", "I*": "I to 2 Mo", "SiCl*": "Si to 2 Mo and 1 Si"}, "along_the_path": {"before": {"eV_against_the_top_on_the_structures_mesh": -0.26, "parting_Si2–I3_Å": 2.51, "bonded": "Si to 2 Mo"}, "top": {"eV_against_the_top_on_the_structures_mesh": 0.0, "parting_Si2–I3_Å": 2.76, "bonded": "Si to 2 Mo and 1 Si; I to 1 Si"}, "after": {"eV_against_the_top_on_the_structures_mesh": -0.86, "parting_Si2–I3_Å": 4.58, "bonded": "Si to 2 Mo and 1 Si; I to 2 Mo"}}, "at_the_top": {"bonds_to_the_slab_Å": {"Si2–Mo(s)": [2.48, 2.48], "Si2–Si(s)": [2.88], "I3–Si(s)": [3.11]}, "own_bonds_Å": {"Cl1–Si2": 2.08, "Si2–I3": 2.76}, "bader_charge_e": -0.31, "bader_charges_e": {"Cl1": -0.73, "Si2": 0.78, "I3": -0.36}, "work_function_eV": {"clean": 4.92, "with_it": 5.16}, "d_band_centre_of_the_bonded_atoms_when_clean_eV": -0.32, "largest_move_of_a_slab_atom_Å": 0.17, "wavenumbers_cm-1": "44i 37 58 71 97 146 235 244 524", "structure_Å": "Cl1 0.00 0.00 3.01; Si2 -0.63 0.59 1.11; I3 -2.56 2.38 1.96; Si(s) -2.01 1.87 -1.06; Mo(s) 0.70 1.27 -0.86; Mo(s) -1.21 -0.79 -0.86"}}, "run_times": ["a search for a fragment's poses with the learned potential PET-MAD (57 atoms): 302 s on 16 vCPUs (AMD EPYC).", "a search for a step's saddles with the learned potential PET-MAD (57 atoms): 347 s on 16 vCPUs (Intel Xeon).", "rev-vdW-DF2 search for a saddle and its ends in our DFT code, with the learned potential PET-MAD choosing the steps (57 atoms): 393 s on 16 vCPUs (AMD EPYC).", "rev-vdW-DF2 relaxation of a slab in our DFT code (54 atoms): 20 s on 16 vCPUs (AMD EPYC).", "rev-vdW-DF2 single point on a slab in our DFT code, with a search for lower electronic states, 3 runs (54 to 57 atoms): 14 to 177 s each on 16 vCPUs (AMD EPYC, Intel Xeon).", "r²SCAN+rVV10 single point on a slab in our DFT code, with a search for lower electronic states, 2 runs (54 to 57 atoms): 105 to 148 s each on 16 vCPUs (Intel Xeon).", "optB88-vdW single point on a slab in our DFT code, with a search for lower electronic states, 2 runs (54 to 57 atoms): 19 to 50 s each on 16 vCPUs (AMD EPYC).", "RPBE single point on a slab in our DFT code, with a search for lower electronic states, 2 runs (54 to 57 atoms): 16 to 37 s each on 16 vCPUs (AMD EPYC, Intel Xeon).", "searches for saddles and their ends with a learned potential, and not DFT (57 atoms): 14 s on one shared H100.", "rev-vdW-DF2 force constants of an adsorbate by finite differences in our DFT code (57 atoms): 148 s on 16 vCPUs (AMD EPYC)."]}